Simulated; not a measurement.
{"what": "Modifying a surface, as before an etch: OH replaced by Cl, on a rearranged form of hydroxylated hexagonal La₂O₃(0001), with OH", "coverage": "9 exchanges in the cell, which is 7.5 per nm², or 1 for each (1×1) cell of the unreconstructed face", "series": "The coverage changes, through 1, 3, 6, 9 and 12 in the cell.", "method": "Plane-wave PAW DFT in our DFT code, with a smooth cutoff centred on 570 eV, a Γ-centred 2×2 mesh, a dipole correction, and Gaussian smearing of 0.02 eV, extrapolated to zero. Slabs and gases were relaxed in r²SCAN+rVV10. RPBE, rev-vdW-DF2 and HSE06 are single points on the r²SCAN+rVV10 structures and lattice, and of those only rev-vdW-DF2 has dispersion. The cell keeps the untreated lattice, so a modified layer can be strained. Energies have no zero-point, thermal or spin–orbit terms, and none is a barrier. Each slab's energy had a search for lower electronic states, spin-polarised ones included (a lighter one in HSE06). Each gas is the lowest of a few shapes, in each functional's own lowest spin, which needn't be the measured ground state.", "starting_surface": "La₃₆H₁₂O₆₀, over 120.3 Å². The slab was cut from the bulk crystal, with 2 layers of five planes, of which the lowest is held. Water was split on it, at places that were sought with the learned potential PET-MAD and ranked in r²SCAN+rVV10. Its top layer is an oxyhydroxide, with one OH in twelve buried. Its back is bare and relaxed. The ending has many forms. This is the lowest that a search found in this cell, and an adsorbate may bring about a lower one. All that, and any count in its name, describes the surface as it was first made. A further search with nothing added, on learned potentials and then in DFT, found a rearranged form, which is the start here. Its energy against the first, in eV a cell, is -0.18 in r²SCAN+rVV10, +0.01 in RPBE and -0.14 in rev-vdW-DF2. Back bonds broken: none. New ones: none. A real surface needn't have this form.", "search": "Basin hopping with short anneals, on the learned potentials PET-MAD-XS and PET-MAD-S (1.6), which have no spin, tried 11,239 structures, with the added atoms on the surface, in its bonds and beneath it. From the lowest, 200 more were tried on another learned potential. The lowest from a search that began on the surface as it was first made was a start and a candidate too. The lowest structures with other added elements were also tried here, first on a learned potential. The surface's own atoms could move, but none was added or lost beyond the exchange, which fixes only the net composition. A structure didn't count if a molecule had come off (but for a hydride that hydrogen bonds hold), if two like added atoms had bonded, if one lay among the held atoms, or if it stood over 6 Å above the starting top. DFT calculated 22 of them and relaxed 8, with PET-MAD-S choosing the optimiser's steps. The lowest in this cell needn't be the real surface's form, nor one that it can reach.", "known_errors": "This surface's values haven't been checked against measurements. On elemental metals, r²SCAN+rVV10 overbound 14 measured adatoms by a mean 12% of their bonds (0.41 eV), and RPBE erred by 5%. Against nine measured enthalpies of reactions among main-group gases, the bare electronic energies were off by a mean 2% (0.16 eV) in r²SCAN+rVV10, 8% in RPBE, 5% in rev-vdW-DF2 and 2% in HSE06. Against four of tungsten's fluorides, which also lack spin–orbit coupling, r²SCAN+rVV10 overbound by a mean 7% (0.9 eV). Removal energies haven't been checked against measurements, and aren't etch rates. They can jump by several eV between coverages, with how well the hole heals. Of about 1,600 whose remaining atoms another calculation also reached, a fifth were over 10% lower with the rest in its lowest known form. RPBE's removal energies can be far below the others'. In one test each on Si, TiN and HfO₂, relaxing the slabs in RPBE at its own volume raised them by 1, 5 and 19% (up to 0.65 eV), which closed under a fifth of that difference. A second search, twice as hard and from another seed, ended over 0.05 eV a cell above or below the first in 3 of 78 plain overlayers, and in 33 of 76 rebuilt layers. Those 33 differed by a median 3% of the mean reaction energy (0.04 eV), and four by over 10%. On the same structures and one k-point, VASP differed from our DFT code by a mean 0.7% in both 173 reaction energies (0.01 eV) and 100 removal energies (0.03 eV). Lower structures can still have been missed. A rebuilt layer's shift of levels depends on the structure that its search ended in, which all the methods share. In 76 such layers a second search moved it by a mean 22% (0.24 eV) in r²SCAN+rVV10, and by up to 2 eV, with a change of sign. It moved 78 plain overlayers' shifts by a mean 4%, and seven of those by 0.05 to 0.5 eV.", "lowest_structure_in_r²SCAN+rVV10": "Back bonds broken in the cell, besides those of the atoms that were exchanged: 2. Added atoms that lie beneath a neighbour: 0. Atoms other than H, N, O, S and halogens that lie over 1.2 Å from the starting places that they best match: 1 La (up to 1.3 Å). New bonds among the surface's own atoms: 9 La–O. New bonds to the starting surface's terminal groups aren't counted, though those can take part.", "reaction_energies_eV (negative is downhill)": [{"reaction": "OH(surface) + HCl(g) → Cl(surface) + H₂O(g)", "mean_from_the_starting_surface": {"r²SCAN+rVV10": -0.76, "RPBE": -0.62, "rev-vdW-DF2": -0.7, "HSE06": -0.73}, "methods_on_its_sign": "they agree", "mean_from_6_to_9_in_the_cell": {"r²SCAN+rVV10": -0.36, "RPBE": -0.21, "rev-vdW-DF2": -0.32, "HSE06": -0.34}}, {"reaction": "OH(surface) + 1/2 Cl₂(g) → Cl(surface) + 1/2 O₂(g) + 1/2 H₂(g)", "mean_from_the_starting_surface": {"r²SCAN+rVV10": 0.76, "RPBE": 0.83, "rev-vdW-DF2": 0.86, "HSE06": 0.9}, "methods_on_its_sign": "they agree"}], "taking_off_an_atom": {"about": "The energy to take one atom of the surface into the gas, alone or with ligands from within 5 Å. PET-MAD-S ranked up to 12 unlike atoms that have enough within that reach, mostly with only their own and the nearest others, and DFT relaxed what the easiest of those left behind. That had no further search, so each value is an upper bound on its reaction's energy in this cell. A lone atom was taken from a modified site. Bonds and moves are net changes, since a like atom can drop into the hole. Only these products were tried.", "from_this_surface": [{"leaves_as": "LaCl₃(g)", "its_unpaired_electrons_in_r²SCAN+rVV10": 0, "energy_eV": {"r²SCAN+rVV10": 5.68, "RPBE": 2.31, "rev-vdW-DF2": 5.17, "HSE06": 4.12}, "methods_on_the_sign": "they agree", "bonds_cut": {"La–O": 5, "La–Cl": 6}, "net_bonds_gained_by_the_rest": {"La–O": 4, "La–Cl": -1}, "its_ligands": "It had 3 of its 3 ligands already.", "atoms_tried": 9, "largest_move_of_the_rest_Å": 2.05}]}, "the_modified_layer": {"about": "All in r²SCAN+rVV10, as means over each group. For the surface's own atoms, two numbers are the values before and after the modification. Bonds are judged by distance. A back bond joins two of the starting surface's atoms, other than H and terminal groups, and counts as broken once it's 25% longer or another atom has gone into it. ICOHP (more negative for a stronger covalent bond, and not a bond energy) and the bond order ICOBI come from our DFT code's own, still provisional projection, and compare only between bonds of the same elements. Bader's charges are left out where their basins are in doubt. Löwdin's depend on the projection, and show only trends. An H on an anion can lie near enough to La to count as bonded to it, here and in the removals, which is only a contact.", "added_atoms": [{"atoms": "9 Cl, bonded to 3 La", "height_over_those_Å": 1.8, "Bader_charge_e": -0.73, "Löwdin_charge_e": -0.27, "Cl–La": {"length_Å": 2.936, "range_Å": [2.87, 3.01], "ICOHP_eV": -2.47, "ICOBI": 0.38}}], "lowest_and_highest_added_atom_over_the_starting_top_Å": [-0.75, -0.16], "mean_distance_to_the_nearest_like_added_atom_Å": {"Cl": 3.56}, "the_surface's_atoms": [{"atoms": "9 La, bonded to 3 Cl of the added atoms", "rise_Å": 0.09, "Bader_charge_e": [2.15, 2.09], "change_of_Löwdin_charge_e": -0.14, "back_bonds_an_atom": {"before": 6.9, "kept": 4.0, "broken": 0.2, "lost_in_the_exchange": 2.7, "new": {"O": 0.2}}, "kept_back_bonds": {"to": "O", "length_Å": [2.481, 2.522], "ICOHP_eV": [-3.31, -3.19], "ICOBI": [0.467, 0.471]}}], "broken_back_bonds_in_the_cell": 2}, "levels_eV": {"about": "The edges are the highest filled and lowest empty levels on the mesh, from the vacuum over the top face. The whole slab's are often states of its untreated back, so the upper half's take only levels with a third or more of their weight above about the starting slab's middle, and can jump by 1 eV or more as a level crosses that share. They are a thin slab's, which may be surface states, and aren't the bulk's ionisation energy or electron affinity.", "edges": {"r²SCAN+rVV10": {"before": {"whole_slab": [-4.64, -0.8], "upper_half": [-4.64, -0.8]}, "after": {"whole_slab": [-7.56, -3.7], "upper_half": [-7.56, -3.7]}}, "HSE06": {"before": {"whole_slab": [-5.26, -0.8], "upper_half": [-5.26, -0.8]}, "after": {"whole_slab": [-8.21, -3.31], "upper_half": [-8.21, -3.31]}}}, "rise_of_the_vacuum_level_over_the_held_atoms'_potential": {"r²SCAN+rVV10": 3.13, "RPBE": 3.02, "rev-vdW-DF2": 2.99, "HSE06": 3.16}}, "other_structures": {"others_that_r²SCAN+rVV10_relaxed_to_within_0.01_to_0.2_eV_a_cell": 0, "some_with_other_sites_or_bonds (which needn't be the next lowest)": [{"r²SCAN+rVV10_energy_above_this_one_eV_a_cell": 0.34, "added_atoms": "3 Cl bonded to 2 La; 3 Cl bonded to 3 La; 2 Cl bonded to 4 La, with at least one of those over 0.6 Å above it; 1 Cl bonded to 3 La, with at least one of those over 0.6 Å above it. Broken bonds of the surface's own: 12. New ones: 12."}]}, "structure": {"about": "Relaxed in r²SCAN+rVV10, in Cartesian Å, and without its 67 deepest atoms.", "cell": [[11.786, 0.0, 0.0], [-5.893, 10.207, 0.0], [0.0, 0.0, 32.0]], "added": ["Cl -1.66 3.19 14.12", "Cl 5.49 3.14 13.91", "Cl -3.89 7.24 13.88", "Cl 1.96 3.56 13.85", "Cl 5.71 10.12 13.82", "Cl 3.76 6.88 13.64", "Cl -1.71 10.02 13.63", "Cl 1.84 10.00 13.54", "Cl 0.08 6.99 13.54"], "others": ["La 7.84 4.50 12.98", "La 1.98 1.10 12.22", "La -0.07 4.53 12.01", "La 9.74 1.20 11.96", "La 5.84 7.89 11.86", "La 3.94 4.58 11.86", "O 7.84 2.55 11.69", "La 5.89 1.16 11.68", "La -2.00 7.89 11.65", "O -2.23 5.40 11.62", "O 6.25 5.45 11.53", "La 2.02 7.90 11.52", "O 0.15 2.19 11.23", "O 3.58 2.41 11.17", "O -4.27 9.29 11.15", "O 1.86 5.26 11.08", "O 4.20 9.35 11.08", "H 9.43 3.90 10.62", "H 6.31 3.86 10.62", "H 7.68 6.19 10.62", "O 1.54 10.05 10.34", "O -0.08 7.23 10.33", "O -1.56 9.93 10.31"]}, "run_times": ["r²SCAN+rVV10 relaxation of the starting surface in our DFT code, with other functionals' single points, 2 runs (108 atoms): 783 to 1,994 s each on 16 vCPUs (AMD EPYC, Intel Xeon).", "r²SCAN+rVV10 relaxations of a gas in our DFT code, with other functionals' single points, 6 runs (2 to 4 atoms): 29 to 800 s each on 8 vCPUs (AMD EPYC, Intel Xeon).", "r²SCAN+rVV10 relaxations with the treatment undone, in our DFT code (108 atoms): 368 s on 16 vCPUs (Intel Xeon 6975P-C).", "HSE06 single points in our DFT code, from r²SCAN+rVV10's states, 2 runs (99 to 108 atoms): 1,208 to 3,893 s each on 32 vCPUs (AMD EPYC 9755, Intel Xeon).", "basin hopping on the learned potentials PET-MAD-XS and PET-MAD-S (1.6), 3 runs (99 atoms): 1,493 to 1,943 s each on 16 vCPUs (AMD EPYC, Intel Xeon).", "random changes to structures, with no calculation: 8 s on 4 vCPUs (AMD EPYC).", "relaxations with a learned potential, and not DFT, 3 runs (99 atoms): 1 to 31 s each on one shared H100.", "r²SCAN+rVV10 relaxations of a coverage's candidates in our DFT code, with other functionals' single points (99 atoms): 6,353 s on 16 vCPUs (Intel Xeon).", "r²SCAN+rVV10 relaxations of the surfaces that products leave behind, in our DFT code, with other functionals' single points (95 atoms): 1,725 s on 16 vCPUs (Intel Xeon)."]}